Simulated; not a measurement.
{"formula": "V3Ni6Al", "space_group": "P2_1/m", "property": "orbital make-up of the electronic states", "method": {"name": "r²SCAN, with Löwdin's projections of the states", "program": "our DFT code", "known_error": "In our tests on 61 crystals, our DFT code and VASP agreed within 0.05 eV on a centre and 1 point on a share nine times in ten, but another choice of orbitals often changes a share by 10 to 60% of itself, and typically moves a centre by 0.1 eV, or by 0.3 for an early metal's d and 0.7 for a metal's p."}, "notes": ["Our DFT code projects the states on free atoms' orbitals, made orthogonal by Löwdin's method, and our own script averages over energy, so counts and shares are approximate.", "A shell's centre is the mean energy of the middle 80% of its filled states, over all its element's atoms, and its marks are the means around their 10% and 90% points. Its count includes its share of the bonds, so a formally empty shell has one too.", "Energies are from the Fermi level, and states are counted down to −12 eV, or −17 for V 3d and Al 3p. A shell may have gaps between its marks, so its centre is a mean and needn't be a level. Weight in a distant band can pull a mark far out, and the centre too.", "Densities of states are of both spins, and are converged to about 5%, except beside narrow peaks and in dips. Those at the Fermi level are averaged over about 0.1 eV, so beside a steep edge they take in its tail.", "The rest of the states lies in shells that aren't named, such as most elements' outer s, or in no orbital, as between the atoms. Most metals' empty p shells aren't projected on, so their neighbours' counts and shares take in part of that weight."], "caution": "The crystal's structure or ground state is in some doubt; see the notes after the results.", "structure": {"cell": {"a": 7.975, "b": 3.574, "c": 7.988, "beta": 89.97}, "sites": [["V", "2e", 0.0528, 0.25, 0.4012], ["V", "2e", 0.2526, 0.25, -0.0003], ["V", "2e", 0.8473, 0.25, 0.789], ["Ni", "2e", 0.1475, 0.25, 0.7065], ["Ni", "2e", 0.3601, 0.25, 0.3038], ["Ni", "2e", 0.5512, 0.25, 0.9018], ["Ni", "2e", 0.6558, 0.25, 0.1879], ["Ni", "2e", 0.7408, 0.25, 0.4906], ["Ni", "2e", 0.9522, 0.25, 0.0972], ["Al", "2e", 0.4426, 0.25, 0.6168]], "relaxed_in": "r²SCAN", "starting_structure": "a calculated one from the Alexandria database"}, "values": {"filled_shells": {"V 3d": {"electrons_per_atom": 4.0, "centre_eV": -2.14, "lower_mark_eV": -4.3, "upper_mark_eV": -0.4}, "Ni 3d": {"electrons_per_atom": 8.8, "centre_eV": -2.35, "lower_mark_eV": -4.0, "upper_mark_eV": -0.9}, "Al 3p": {"electrons_per_atom": 2.6, "centre_eV": -4.33, "lower_mark_eV": -7.6, "upper_mark_eV": -1.2}}, "states_at_the_fermi_level_per_eV_per_atom": 0.77, "mean_states_per_eV_per_atom_in_ranges_from_the_fermi_level": {"−1.5 to 0 eV": 1.25, "−0.3 to 0 eV": 0.78, "0 to 0.3 eV": 0.8, "0 to 1.5 eV": 0.84}, "shares_at_the_fermi_level_percent": {"Ni 3d": 47, "V 3d": 44, "Al 3p": 2, "the rest": 7}, "states_at_the_fermi_level_per_eV_per_atom_of_its_element": {"V 3d": 1.13, "Ni 3d": 0.6, "Al 3p": 0.17}}, "ground_state": {"method": "r²SCAN", "program": "our DFT code", "energy_above_hull_meV_per_atom": 39, "magnetic_order": "antiferromagnetic"}, "notes_on_the_results": {"notes": ["Within 1.5 eV of the Fermi level the density of states, per eV and atom and averaged over about 0.1 eV, is highest (2.15) at the lower end of that range. Within 1.5 eV of the Fermi level it is lowest (0.73) at the upper end of that range.", "The remaining notes are on the crystal's structure and ground state.", "DFT often gives a metal weak moments that the real one lacks, so this one's may not be real."]}, "run_times": {"this_property": ["Our DFT code, r²SCAN single point with density of states (40 atoms, 150 k-points, 810-point k-mesh for the density of states, spin-polarised): 23 min on 16 vCPUs (Intel Xeon)."]}}